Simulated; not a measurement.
{"formula": "Ru(Se2O5)(SeO4)", "space_group": "Cc", "property": "Mössbauer parameters", "of": {"nucleus": "99Ru"}, "method": {"name": "r²SCAN", "program": "dft", "known_error": "In our tests its isomer shifts missed 11 measured ones by 0.06 mm/s on average, of a range of 1.9."}, "notes": ["The parameters are for atoms at rest. Velocities are for the γ ray of 89.4 keV. The coupling is eQVzz, for the excited level's tabulated quadrupole moment Q of +231 mb (Stone, IAEA, INDC(NDS)-0833, 2021).", "The hyperfine field rests on the calculated magnetic order, leaves out its orbital and dipolar parts, which can be as large, and isn't given as a value. In our tests on two oxides, with parallel spins, it was 0.9 and 2.9 times the measured one.", "The isomer shift is against Ru metal, from the density at the nucleus by a straight line that is fitted to the measured shifts of 11 sites. Four of those are complex ions, which we calculated in salts of our own choice. We haven't compared this nucleus's calculated couplings with measured ones.", "The gradients are those of the magnetic state, whose order, uneven filling of the orbitals or slight distortion can give a site a gradient or an asymmetry that the structure's symmetry forbids.", "The gradient at Ru depends on how its open d shell is filled, which spin–orbit coupling, left out here, can change. In our tests on four salts of Fe with nearly degenerate d orbitals, the splittings were mostly 1.6 to 3 times too large.", "The remaining notes are on the crystal's structure and ground state.", "r²SCAN can choose the wrong magnetic order, or give one to a crystal that really has none."], "caution": "The crystal's structure or ground state is in some doubt; see the notes after the results.", "values": {"sites": {"Ru": {"isomer_shift_mm_per_s": -0.3, "quadrupole_coupling_mm_per_s": 1.12, "Vzz_1e21_V_per_m2": 14.5, "asymmetry": 0.36, "Vzz_axis": "at 19° to its shortest bond (to O)", "contact_hyperfine_field_T": null}}}, "structure": {"cell": {"a": 14.026, "b": 7.686, "c": 9.25, "beta": 127.96}, "sites": [["Ru", "4a", 0, 0.2456, 0], ["Se", "4a", 0.0804, 0.4683, 0.7998], ["Se", "4a", 0.2495, 0.0023, 0.2541], ["Se", "4a", 0.376, 0.4812, 0.6397], ["O", "4a", 0.0639, 0.4674, 0.9675], ["O", "4a", 0.0675, 0.3136, 0.2575], ["O", "4a", 0.1508, 0.144, 0.0795], ["O", "4a", 0.1828, 0.0954, 0.8213], ["O", "4a", 0.2391, 0.4431, 0.9259], ["O", "4a", 0.316, 0.1076, 0.6923], ["O", "4a", 0.3494, 0.1479, 0.4229], ["O", "4a", 0.4243, 0.3188, 0.2375], ["O", "4a", 0.4449, 0.4748, 0.5396]], "relaxed_in": "r²SCAN", "starting_structure": "a calculated one from the Alexandria database"}, "ground_state": {"method": "r²SCAN", "program": "dft", "energy_above_hull_meV_per_atom": 60, "magnetic_order": "antiferromagnetic"}, "notes_on_the_results": {"notes": ["At Ru the calculation gives a contact hyperfine field of size 36.2 T.", "By Löwdin's projections, Ru's d orbitals hold 6.12 electrons, and dxy + dx²−y² − (dxz + dyz)/2 − dz² is +0.58, with z along the axis of Vzz. These counts move charge from anions to cations, so they compare only between sites with like neighbours, and to about 0.03 electron. A positive imbalance makes Vzz more positive, but uneven p orbitals, which aren't counted, often outweigh it.", "The remaining notes are on the crystal's structure and ground state.", "Without a U, the gap in r²SCAN of a compound with moments on an open d shell can be several times too narrow.", "The ground state leaves out spin–orbit coupling, which is strong on Ru, and can change or remove the moments, and with them the order and any gap."]}, "run_times": {"this_property": ["r²SCAN single point with electric field gradients (26 atoms, 96 k-points, spin-polarised): 95 s on 16 vCPUs (AMD EPYC).", "r²SCAN single point (26 atoms, 96 k-points, spin-polarised): 2.5 min on 16 vCPUs (AMD EPYC).", "Together these used 66 vCPU-minutes."]}}